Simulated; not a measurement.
{"formula": "PdPtGa", "space_group": "Pnma", "property": "plasma frequency and Fermi velocity", "method": {"name": "r²SCAN", "program": "The DFT code and BoltzTraP2 26.3.1", "known_error": "In our tests on 28 metals, its plasma frequencies missed the measured ones by 13% in the median and were mostly too high, most of all in the magnets Fe and FeSn, at 1.7 and 2.6 times the measured."}, "notes": ["BoltzTraP2 interpolated the bands from 507 irreducible k-points. The sums over the Fermi surface are at 300 K, without spin–orbit coupling. The plasma frequency is Drude's, unscreened. All electrons are taken to have one mean free path λ, which isn't calculated. Correlations that make electrons heavier are left out."], "structure": {"cell": {"a": 5.481, "b": 4.083, "c": 7.887}, "sites": [["Pd", "4c", 0.1598, 0.25, 0.0686], ["Pt", "4c", 0.0397, 0.25, 0.71], ["Ga", "4c", 0.1948, 0.25, 0.3971]], "relaxed_in": "r²SCAN", "starting_structure": "a calculated one from the Open Quantum Materials Database"}, "values": {"plasma_frequency_eV": 4.63, "rms_fermi_velocity_1e5_m_per_s": 5.98, "resistivity_times_mean_free_path_1e-16_ohm_m2": 14.8, "lowest_plasma_frequency_eV": 3.02, "highest_plasma_frequency_eV": 5.7, "resistivity_times_mean_free_path_along_best_axis_1e-16_ohm_m2": 11.3, "resistivity_times_mean_free_path_along_worst_axis_1e-16_ohm_m2": 29.7}, "ground_state": {"method": "r²SCAN", "program": "dft", "energy_above_hull_meV_per_atom": 16, "magnetic_order": "none"}, "notes_on_the_results": {"notes": ["The plasma frequency is 5.70 eV along c, 4.76 along b and 3.02 along a, with a root mean square of 4.63. On their own k-mesh, these sums have 0.34 states per eV and atom at the Fermi level.", "The resistivity times λ is 11.3 × 10⁻¹⁶ Ω m² along c, 12.5 along b and 29.7 along a, with a harmonic mean of 14.8.", "The remaining notes are on the crystal's structure and ground state.", "The crystal lies 16 meV per atom above another structure of this formula, one from Alexandria in space group Pnma too but with its atoms arranged differently."]}, "run_times": {"this_property": ["r²SCAN single point with band energies, 5 runs (12 atoms, 240 k-points): from 19 s (bands at 84 k-points) to 42 s (bands at 320 k-points) on 16 vCPUs (Intel Xeon), summing to 2.7 min.", "BoltzTraP2, band interpolation and Boltzmann transport, 3 runs (12 atoms, 6 bands): from 5 s (84 irreducible k-points) to 7 s (507 irreducible k-points) on 4 vCPUs (AMD EPYC), summing to 18 s.", "Together these used 44 vCPU-minutes."]}}